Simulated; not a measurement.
{"formula": "NaNi2(SeO4)2(OH)·H2O", "space_group": "Cm", "property": "effective masses", "method": {"name": "r²SCAN+U without spin–orbit coupling or phonons, as the bare bands' conductivity masses, averaged over each edge's carriers at 300 K", "program": "The DFT code and BoltzTraP2 26.3.1"}, "notes": ["A carrier's mass is the harmonic mean over directions.", "The distance to the next band is the least at one k-point, among the states within 0.1 eV of the edge.", "The masses are averaged over magnetic domains.", "The moments are held in their order, which a real crystal may have lost at 300 K. Another order, even of nearly the same energy, can halve or double a heavy mass.", "Values are capped at 50 mₑ. A heavier mass is only rough, and the interpolation's noise can make it far too light.", "These masses can depend strongly on the U, and with the same U two codes differed by a quarter in one of our tests. Real carriers in such a crystal may hop as small polarons, which are left out.", "The remaining notes are on the crystal's structure and ground state.", "In our tests on oxides of divalent Mn or Ni, the gap in r²SCAN with a U was mostly too narrow, by up to 1.8 eV.", "r²SCAN+U can choose the wrong magnetic order, or give one to a crystal that really has none."], "caution": "Some of these results are doubtful; see the notes after them.", "structure": {"cell": {"a": 8.864, "b": 6.255, "c": 7.509, "beta": 114.67}, "sites": [["Na", "2a", -0.0011, 0, -0.0007], ["Ni", "4b", 0.248, 0.248, 0.5013], ["H", "2a", 0.1837, 0, 0.7212], ["H", "2a", 0.8109, 0, 0.2739], ["H", "2a", 0.9849, 0, 0.4896], ["Se", "2a", 0.4129, 0, 0.2082], ["Se", "2a", 0.5852, 0, 0.7924], ["O", "2a", 0.1484, 0, 0.58], ["O", "2a", 0.2664, 0, 0.9889], ["O", "2a", 0.3189, 0, 0.3624], ["O", "2a", 0.6806, 0, 0.6397], ["O", "2a", 0.7316, 0, 0.0122], ["O", "2a", 0.8471, 0, 0.4161], ["O", "4b", 0.0295, 0.2835, 0.2497], ["O", "4b", 0.4689, 0.2167, 0.7506]], "relaxed_in": "r²SCAN+U (U = 2.4 eV on Ni)", "starting_structure": "a calculated one from the Materials Project"}, "values": {"electron_mass_mₑ": 0.61, "electron_masses_by_direction_mₑ": {"at 10° from [10−1]": 0.57, "along b": 0.61, "along [101]": 0.65}, "electron_density_of_states_mass_mₑ": 0.58, "effective_density_of_conduction_states_at_300_K_per_cm3": 1.1e+19, "distance_to_the_next_conduction_band_of_its_spin_eV": 0.54, "hole_mass_mₑ": 21, "hole_masses_by_direction_mₑ": {"at 7° from a": 14, "along b": 16, "at 7° from the normal to the ab plane": "over 50"}, "hole_density_of_states_mass_mₑ": 14, "effective_density_of_valence_states_at_300_K_per_cm3": 1.3e+21, "distance_to_the_next_valence_band_of_its_spin_eV": 0.07}, "ground_state": {"method": "r²SCAN+U", "program": "dft", "energy_above_hull_meV_per_atom": 0, "magnetic_order": "antiferromagnetic"}, "notes_on_the_results": {"notes": ["Holes: 14.0 mₑ at 7° from a, 15.7 along b and 100 at 7° from the normal to the ab plane, with a harmonic mean of 20.7. Their density-of-states mass, with all bands and valleys, is 13.7 mₑ. At the edge's own wavevector, the next band of its spin lies 0.39 eV lower. Among the states within 0.1 eV of the edge, that vertical distance falls to about 0.07 eV.", "The magnetic cell is twice as large as the crystal's primitive cell. That folds the bands, so the next band can be the same one, brought from another wavevector."], "on_the_method": {"known_error": "We have no test on magnets or on bands as narrow as its holes', whose masses depend strongly on the functional and the U, and whose real carriers often hop as small polarons."}}, "run_times": {"this_property": ["r²SCAN+U single point with band energies, 6 runs (36 atoms, 150 k-points, spin-polarised): from 85 s (bands at 71 k-points) to 10 min (bands at 320 k-points) on 16 vCPUs, summing to 24 min.", "BoltzTraP2, band interpolation and Boltzmann transport (36 atoms, 8 bands, 511 irreducible k-points): 9 s on 4 vCPUs (AMD EPYC).", "Together these used 6.5 vCPU-hours."]}}